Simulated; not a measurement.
{"formula": "Na3PO4", "space_group": "Pmn2_1", "property": "refractive index and optical absorption", "method": {"name": "r²SCAN by independent particles, moved to HSE06's gap, without excitons, local fields, phonons or spin–orbit coupling", "program": "dft", "known_error": "In our tests on 54 crystals with direct gaps over 1.2 eV, it missed the refractive index measured below the gap by 3% on average, while Abbe numbers were about a quarter too high, and absorption near the edge was often only half the measured."}, "notes": ["The remaining notes are on the crystal's structure and ground state.", "The gap in r²SCAN is typically 20 to 30% too narrow, by our tests."], "values": {"refractive_index_at_long_wavelengths": 1.48, "electronic_permittivity": 2.18, "refractive_index_at_589_nm": 1.49, "birefringence_at_long_wavelengths": 0.003, "birefringence_at_589_nm": 0.003, "abbe_number": 67, "onset_of_direct_absorption_at_1_per_μm_eV": 6.9, "onset_above_band_gap_eV": 1.13, "onset_of_direct_absorption_at_10_per_μm_eV": 7.4, "direct_absorption_at_589_nm_per_μm": 0, "efficiency_of_an_ideal_solar_cell_0.5_μm_thick_by_direct_absorption_percent": 0.0}, "measured": ["Measured on Na3PO4 (P-421c): refractive index 1.508 (at 589 nm, greatest principal value).", "Measured on Na3PO4 (P-421c): refractive index 1.499 (at 589 nm, middle principal value)."], "structure": {"cell": {"a": 6.812, "b": 5.873, "c": 5.418}, "sites": [["Na", "2a", 0, 0.1462, 0], ["Na", "4b", 0.2439, 0.3218, 0.4973], ["P", "2a", 0, 0.8186, 0.4886], ["O", "2a", 0, 0.0692, 0.5781], ["O", "2a", 0, 0.812, 0.2038], ["O", "4b", 0.1868, 0.6956, 0.5843]], "relaxed_in": "r²SCAN", "starting_structure": "a calculated one from the Materials Project"}, "ground_state": {"method": "r²SCAN", "program": "dft", "energy_above_hull_meV_per_atom": 13, "magnetic_order": "none"}, "notes_on_the_results": {"notes": ["Every transition is moved up by 1.16 eV, which makes the least direct gap 5.80 eV, as in HSE06. That is also its band gap, to within 0.02 eV.", "The transition across r²SCAN's least direct gap, at Γ, is forbidden or nearly so: its Kane energy 2|p|²/m is under 0.01 eV. The first transition at that point whose mean Kane energy is 1 eV or more lies 1.35 eV higher.", "Direct absorption that is under 1 per μm, but can still matter in a thick piece, begins at the least direct gap of 5.80 eV.", "Some polarisation reaches 1 per μm at 6.86 eV, and at 7.01 eV all of them do, a spread of 0.16 eV. By axis, it is first reached at 6.87 eV along a, 7.01 eV along b and 6.86 eV along c.", "Up to 13 eV, the mean ε₂, smoothed by 0.1 eV, has peaks of 1.8 at 10.6 eV and 2.2 at 12.6 eV.", "The onsets share the error of HSE06's gap. In our tests on crystals other than halides to which it gave 4 to 6 eV, HSE06 missed 14 measured band gaps by 0.4 eV on average, nearly always too narrow, and 28 edges of absorption by as much, either way.", "The remaining notes are on the crystal's structure and ground state.", "The crystal lies 13 meV per atom above another structure of this formula, one from the Materials Project in space group P-42_1c."]}, "run_times": {"this_property": ["HSE06 single point with band energies (16 atoms, 36 k-points, bands at 7 k-points): 21 s on 16 vCPUs (Intel Xeon).", "r²SCAN single point with independent-particle optics (16 atoms, 72 k-points, 104 bands, k·p interpolation between the k-points): 69 s on 4 vCPUs (Intel Xeon).", "r²SCAN single point with independent-particle optics (16 atoms, 72 k-points, 1 k-point for the optics, 31 empty bands): 25 s on 4 vCPUs (Intel Xeon).", "Together these used 12 vCPU-minutes."]}}